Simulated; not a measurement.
{"title": "On ZnF₂(110), B(CH₃)₃ hands one CH₃ to one Zn atom, and leaves with one of the surface's halogen atoms", "sort": "barrier of a ligand exchange", "process": "A model of a step in thermal atomic layer etching. Materials and reagents are varied systematically, so this pair needn't be a known or workable etch.", "equation": "F* + B(CH₃)₃ → CH₃* + BF(CH₃)₂", "notation": "A star marks what is bound to the surface. Each gas is the one written molecule, though some would condense or form dimers, as those of Al and Ga do strongly.", "surface": "ZnF₂(110). The reacting atom is one of the top Zn atoms, chosen for its low coordination. It starts with 5 F as neighbours, of which no F is terminal. Only paths that hand the ligand to that atom were searched.", "series": [{"series": "On fluorides and fluorinated surfaces, B(CH₃)₃ hands one CH₃ to a metal atom, and leaves with one of the surface's halogen atoms", "what_changes": "the surface", "here": "ZnF₂(110)"}, {"series": "On the (110) face of a rutile difluoride, B(CH₃)₃ hands one CH₃ to a metal atom, and leaves with one of the surface's halogen atoms", "what_changes": "the compound", "here": "ZnF₂"}, {"series": "On ZnF₂(110), a reagent hands one CH₃ to one Zn atom, and leaves with one of the surface's halogen atoms", "what_changes": "the reagent", "here": "B(CH₃)₃"}, {"series": "On ZnF₂(110), M(CH₃)₃ hands one CH₃ to one Zn atom, and leaves with one of the surface's halogen atoms", "what_changes": "the central atom M", "here": "B"}, {"series": "On ZnF₂(110), BL₃ hands one L to one Zn atom, and leaves with one of the surface's halogen atoms", "what_changes": "the ligand L", "here": "CH₃"}], "method": {"slab": "The slab was cut from the crystal, at r²SCAN+rVV10's lattice, as a stoichiometric and nonpolar one whose ending the learned potential PET-MAD chose. Both its sides were relaxed in r²SCAN+rVV10 before its lowest atoms were held. For this record DFT relaxed all but the 40 held atoms of the slab's 144 (Zn₄₈F₉₆), in a periodic cell of 13.24 by 14.13 Å at 62° (1.65 nm²) that is 25 Å high.", "dft": "Plane-wave PAW DFT, with a cutoff of 570 eV (around which the plane waves fade out), the Γ point alone, Gaussian smearing of 0.02 eV and a dipole correction. Each gas is one molecule in a box, at the same cutoff. Structures were converged on r²SCAN+rVV10's own forces, to 0.03 eV/Å unless a doubt says otherwise, by our optimiser, in which a learned potential only chooses the next point. Each energy is then a single point with a search for lower electronic states, magnetic ones included. The values in HSE06-D3(BJ), rev-vdW-DF2, RPBE and ωB97M-V are such single points on r²SCAN+rVV10's structures, and not those methods' own minima or saddles. RPBE has no dispersion term, so can put a state that dispersion binds, as it does a large adsorbed molecule, far too high.", "search": "Paths were searched with the potential PET-MAD (PET-MAD-S 1.6, learned from r²SCAN without spin), with D3(BJ) added. From 48 choices of reacting atoms it relaxed 199 poses with the bonds half made, tried to climb from 35 of them to saddles, and drove the bonds from 20 other starts, and found 39 paths, repeats included. The choices were of these sorts: B goes to a bridging F that isn't bonded to that Zn atom; B goes to a bridging F of the same Zn atom. 7 of the lowest paths were then tried in DFT. The record gives one that runs downhill from the gas if there is one, and otherwise the lowest, preferring those without side reactions. Each saddle has a negative curvature in DFT, and was followed down on both sides. A lower path, or another reaction altogether, may exist. Any barrier between the gas and the path's start wasn't searched for in DFT. Where a path's products lie above its saddle, it was ranked mostly by their energy in the potential. The potential also searched for deeper bound states, from about 30 starts in which the ligand had already passed. In r²SCAN+rVV10, none had a rise to the products over 0.1 eV above the path's largest.", "zero_point_terms": "They are harmonic, from the vibrations of 9 atoms at and around the reacting bonds, with all the others held. None is given for a value whose free molecule isn't wholly among those atoms.", "warnings": "The optimiser's points go through the program's interface for dynamics, which can warn of a trajectory's energy whenever the search jumps to an unrelated structure. A real change of electronic state at a given structure shows against its single point, and is then listed as a doubt."}, "known_errors": ["This sort missed our check against the temperatures at which chlorosilanes begin to exchange Cl for F on fluoride powders, which tests only an order. Over 14 cases, the path's highest point over the free reagent in r²SCAN+rVV10 put 16 of 22 like pairs (73%) in the measured order, where the mark was 75% and chance gives 50%. No other reagent or sort of surface was tested. Si(CH₃)₄, which doesn't react, lay above SiCl₄ on 5 of the 5 fluorides that have both values, where the mark was 5 of 6. No single step's measured barrier was found.", "A search with twice the effort and another seed led DFT to a highest saddle or a product over 0.1 eV lower in 8 of 28 repeated cases (by up to 1.19 eV), and to another sort of outcome in 3. On bare oxides alone, it found a lower one in 4 of 7. A finer k-mesh changed 14 cases' energies by 0.003 eV on average (0.4% of their mean size), and by at most 0.01.", "Molecules and crystals passed our check of the changes between like cases, against measured or tabulated enthalpies, which include the vibrations that these energies lack. r²SCAN+rVV10's mean errors, with their shares of the enthalpies' mean size, were 0.17 eV (5%) for 19 sublimations of halides, 0.10 eV (9%) for 13 gaseous dimers and adducts, 0.31 eV (33%) for 9 gas reactions that each exchange two to four F for Cl (half of it from InF₃ alone) and 0.33 eV (35%) for 4 reactions that form gaseous acetylacetonates. In the first two groups its values mostly lie above the enthalpies. On r²SCAN+rVV10's structures the four shares were 4, 8, 50 and 52% in HSE06-D3(BJ); 11, 10, 39 and 46% in rev-vdW-DF2; 43, 42, 41 and 53% in RPBE; 4, 5, 35 and 24% in ωB97M-V.", "Energies are electronic ones, extrapolated to no smearing, with no zero-point, thermal or entropy terms and no spin–orbit coupling. They hold for this slab and coverage, and the slab's size wasn't varied for this case."], "reacting_bonds": {"site_and_mechanism": "B goes to a bridging F that isn't bonded to that Zn atom", "bonds_to_form": ["C146–Zn43", "B145–F130"], "bonds_to_break": ["B145–C146"], "bonds_free_to_break_or_stay": ["F130–Zn22", "F130–Zn24"]}, "outcome": "One saddle was found on the path. The step's largest rise is from the adsorbed complex to the products apart.", "values": [{"quantity": "barrier", "definition": "The energy of the saddle less that of the adsorbed complex. The path itself starts 0.27 eV above the latter, and no barrier between those two was calculated.", "eV": {"r²SCAN+rVV10": 1.06, "HSE06-D3(BJ)": 1.03, "rev-vdW-DF2": 0.91, "RPBE": 0.89, "ωB97M-V": 1.1}, "agreement": "The slab's 4 methods with dispersion span 0.19 eV, or 18% of r²SCAN+rVV10's value.", "zero_point_term_to_add_eV": {"r²SCAN+rVV10": -0.04}}, {"quantity": "saddle's energy from the gas", "definition": "The energy of the saddle less that of the reactants apart. It's negative where the saddle lies below the gas's level.", "eV": {"r²SCAN+rVV10": 0.19, "HSE06-D3(BJ)": 0.33, "rev-vdW-DF2": 0.31, "RPBE": 1.33, "ωB97M-V": 0.3}, "agreement": "The slab's 4 methods with dispersion agree on the sign, and span 0.14 eV, or 74% of r²SCAN+rVV10's value. RPBE, without dispersion, has the same sign as r²SCAN+rVV10."}, {"quantity": "reverse barrier", "definition": "The energy of the saddle less that of the path's end.", "eV": {"r²SCAN+rVV10": 0.41, "HSE06-D3(BJ)": 0.44, "rev-vdW-DF2": 0.48, "RPBE": 0.65, "ωB97M-V": 0.47}, "agreement": "The slab's 4 methods with dispersion span 0.07 eV, or 17% of r²SCAN+rVV10's value.", "zero_point_term_to_add_eV": {"r²SCAN+rVV10": -0.01}}, {"quantity": "largest rise", "definition": "Each method's own largest rise from one state to a later one, between the reactants and the products, among the states that it calculated. In r²SCAN+rVV10 it's from the adsorbed complex to the products apart.", "eV": {"r²SCAN+rVV10": 1.5, "HSE06-D3(BJ)": 1.32, "rev-vdW-DF2": 1.06, "RPBE": 1.33, "ωB97M-V": 1.44}, "agreement": "The slab's 4 methods with dispersion span 0.44 eV, or 29% of r²SCAN+rVV10's value."}, {"quantity": "adsorption energy", "definition": "The energy of the adsorbed complex less that of the reactants apart. It's negative where the gas binds, before it reacts. Only places near the reacting sites were searched.", "eV": {"r²SCAN+rVV10": -0.87, "HSE06-D3(BJ)": -0.7, "rev-vdW-DF2": -0.59, "RPBE": 0.44, "ωB97M-V": -0.79}, "agreement": "The slab's 4 methods with dispersion agree on the sign, and span 0.28 eV, or 32% of r²SCAN+rVV10's value. RPBE, without dispersion, has the opposite sign to r²SCAN+rVV10."}, {"quantity": "reaction energy", "definition": "The energy of the products apart less that of the reactants apart. It's negative where the step releases energy. The surface after was relaxed from this path's end, and may not be in its lowest form.", "eV": {"r²SCAN+rVV10": 0.63, "HSE06-D3(BJ)": 0.62, "rev-vdW-DF2": 0.46, "RPBE": 0.6, "ωB97M-V": 0.64}, "agreement": "The slab's 4 methods with dispersion agree on the sign, and span 0.18 eV, or 29% of r²SCAN+rVV10's value. RPBE, without dispersion, has the same sign as r²SCAN+rVV10."}, {"quantity": "reaction energy before anything leaves", "definition": "The energy of the path's end less that of the reactants apart.", "eV": {"r²SCAN+rVV10": -0.23, "HSE06-D3(BJ)": -0.1, "rev-vdW-DF2": -0.17, "RPBE": 0.68, "ωB97M-V": -0.17}, "agreement": "The slab's 4 methods with dispersion agree on the sign, and span 0.13 eV, or 57% of r²SCAN+rVV10's value. RPBE, without dispersion, has the opposite sign to r²SCAN+rVV10."}, {"quantity": "desorption energy of what leaves", "definition": "The energy of the products apart less that of the path's end. It includes the surface's relaxation afterwards, and no barrier to it was searched for.", "eV": {"r²SCAN+rVV10": 0.86, "HSE06-D3(BJ)": 0.72, "rev-vdW-DF2": 0.63, "RPBE": -0.08, "ωB97M-V": 0.81}, "agreement": "The slab's 4 methods with dispersion agree on the sign, and span 0.23 eV, or 27% of r²SCAN+rVV10's value. RPBE, without dispersion, has the opposite sign to r²SCAN+rVV10."}, {"quantity": "reaction energy once the surface has settled", "definition": "The same equation's energy, with the surface after in the lowest form that a separate search found for the ligand on that atom. It was relaxed by DFT, at a cutoff of 570 eV throughout, and no path to it was calculated. This record's doubts don't cover that form. In that form the metal atom has moved by 1.6 Å, and the value includes that.", "eV": {"r²SCAN+rVV10": 0.55, "rev-vdW-DF2": 0.16, "RPBE": -0.16, "HSE06-D3(BJ)": 0.37, "ωB97M-V": 0.5}, "agreement": "The slab's 4 methods with dispersion agree on the sign, and span 0.39 eV, or 71% of r²SCAN+rVV10's value. RPBE, without dispersion, has the opposite sign to r²SCAN+rVV10."}], "rate_constants": {"about": "log₁₀ of rates in s⁻¹ over one saddle at one site, by harmonic transition-state theory. Each takes its method's energies, and r²SCAN+rVV10's quantum vibrations of the atoms that the zero-point terms cover, with those under 50 cm⁻¹ raised to that. The spread is that of the methods with dispersion. It isn't the whole error, since tunnelling, other paths, anharmonic motion and the other atoms' entropy are left out. None is given where a barrier is too low for the theory, or from a molecule that the method binds by under 3kT. They haven't been checked against measurements, and aren't rates of growth or etching.", "tables": [{"of": "From the adsorbed complex over the saddle. The molecule can desorb instead, so this doesn't rank gases by how readily they react. The products lie above this saddle, so the whole step can be far slower.", "rates": [{"celsius": 150, "log10_per_second": {"r²SCAN+rVV10": 0.2, "HSE06-D3(BJ)": 0.4, "rev-vdW-DF2": 1.9, "RPBE": null, "ωB97M-V": -0.3}, "spread_in_decades": 2.2}, {"celsius": 250, "log10_per_second": {"r²SCAN+rVV10": 2.5, "HSE06-D3(BJ)": 2.7, "rev-vdW-DF2": 3.9, "RPBE": null, "ωB97M-V": 2.1}, "spread_in_decades": 1.8}, {"celsius": 350, "log10_per_second": {"r²SCAN+rVV10": 4.1, "HSE06-D3(BJ)": 4.3, "rev-vdW-DF2": 5.3, "RPBE": null, "ωB97M-V": 3.8}, "spread_in_decades": 1.5}]}, {"of": "Backwards from the path's end over the saddle. The molecule can desorb instead, so this doesn't rank gases by how readily they react.", "rates": [{"celsius": 150, "log10_per_second": {"r²SCAN+rVV10": 7.3, "HSE06-D3(BJ)": 7.1, "rev-vdW-DF2": 6.5, "RPBE": null, "ωB97M-V": 6.6}, "spread_in_decades": 0.8}, {"celsius": 250, "log10_per_second": {"r²SCAN+rVV10": 8.2, "HSE06-D3(BJ)": 8.0, "rev-vdW-DF2": 7.6, "RPBE": null, "ωB97M-V": 7.7}, "spread_in_decades": 0.6}, {"celsius": 350, "log10_per_second": {"r²SCAN+rVV10": 8.9, "HSE06-D3(BJ)": 8.7, "rev-vdW-DF2": 8.3, "RPBE": null, "ωB97M-V": 8.4}, "spread_in_decades": 0.6}]}]}, "states": {"about": "All of these are r²SCAN+rVV10's, unless a key names another method. An atom's number is its place in the cell, and a bonded neighbour is any atom within about 1.3 times the sum of the covalent radii, which at a saddle can be a mere contact. Energies count from the surface before the step, with any arriving gas far away. An imaginary wavenumber is from DFT's curvature along a direction that the optimiser's model gave, so its size is a lower limit. Stiff vibrations are the harmonic ones above 1300 cm⁻¹, of the atoms around the reacting bonds alone. A slab's gap and edges are those of the whole thin slab at its k-points, surface states and underside included, so they aren't the material's own. Where a molecule has no bound empty level, its LUMO is a state of its box. The dipole is the whole cell's, and is positive where its positive end is on top.", "in_order": [{"state": "the surface before the step", "is": "a minimum", "lengths_Å": {"F130–Zn22": 1.93, "F130–Zn24": 1.93}, "bonded_neighbours_Å": {"Zn22": "F129 1.93, F130 1.93, F97 2.08, F96 2.09, F98 2.12, F95 2.12", "Zn24": "F131 1.93, F130 1.93, F100 2.08, F99 2.09, F98 2.12, F101 2.12", "Zn43": "F87 1.96, F100 2.00, F97 2.00, F120 2.00, F123 2.00", "F130": "Zn24 1.93, Zn22 1.93"}, "bader_charges_e": {"Zn22": 1.52, "Zn24": 1.52, "Zn43": 1.52, "F130": -0.75}, "gap_eV": {"r²SCAN+rVV10": 3.8, "HSE06-D3(BJ)": 5.56}, "band_edges_from_the_vacuum_eV": {"r²SCAN+rVV10": {"highest_filled": -8.33, "lowest_empty": -4.53}, "HSE06-D3(BJ)": {"highest_filled": -9.63, "lowest_empty": -4.06}}, "dipole_e_Å": -0.01}, {"state": "the arriving gas", "is": "a molecule of BC₃H₉", "lengths_Å": {"B145–C146": 1.57}, "stiff_vibrations_per_cm": [1310, 1448, 1465, 3001, 3056, 3098], "bonded_neighbours_Å": {"B145": "C154 1.57, C146 1.57, C150 1.57", "C146": "H147 1.09, H148 1.09, H149 1.10, B145 1.57"}, "bader_charges_e": {"B145": 2.08, "C146": -0.67}, "homo_lumo_gap_eV": {"r²SCAN+rVV10": 6.66, "HSE06-D3(BJ)": 7.56}}, {"state": "the adsorbed complex", "is": "a minimum off the path, the lowest that was found with the gas whole, which may lie at another site", "energy_eV": -0.87, "lengths_Å": {"B145–C146": 1.56, "C154–Zn43": 2.59, "C150–Zn44": 2.6}, "stiff_vibrations_per_cm": [1321, 1433, 1474, 2993, 3075, 3122], "bonded_neighbours_Å": {"Zn43": "F87 2.00, F123 2.01, F97 2.01, F100 2.01, F120 2.03", "Zn44": "F91 2.00, F123 2.01, F103 2.01, F100 2.01, F126 2.03", "B145": "C146 1.56, C154 1.58, C150 1.58", "C146": "H147 1.09, H149 1.09, H148 1.10, B145 1.56", "C150": "H153 1.10, H151 1.10, H152 1.10, B145 1.58", "C154": "H157 1.10, H156 1.10, H155 1.10, B145 1.58"}, "bader_charges_e": {"Zn43": 1.51, "Zn44": 1.51, "B145": 2.08, "C146": -0.7, "C150": -0.72, "C154": -0.73, "sum over the atoms from the gas": 0.11}, "gap_eV": {"r²SCAN+rVV10": 3.82, "HSE06-D3(BJ)": 5.14}, "dipole_e_Å": 0.45}, {"state": "the path's start", "is": "a minimum", "energy_eV": -0.6, "lengths_Å": {"C146–Zn43": 2.61, "B145–F130": 2.43, "B145–C146": 1.59, "F130–Zn22": 1.96, "F130–Zn24": 1.96}}, {"state": "the saddle", "is": "a saddle", "energy_eV": 0.19, "lengths_Å": {"C146–Zn43": 2.04, "B145–F130": 1.54, "B145–C146": 2.03, "F130–Zn22": 2.24, "F130–Zn24": 2.25}, "angles_deg": {"B145–C146–Zn43": 133, "C146–B145–F130": 94, "Zn22–F130–B145": 130, "Zn24–F130–B145": 129}, "imaginary_wavenumber_per_cm": 373, "stiff_vibrations_per_cm": [1390, 1436, 3090, 3240, 3285], "bonded_neighbours_Å": {"Zn22": "F129 1.92, F97 1.99, F98 2.03, F96 2.06, F95 2.07, F130 2.24", "Zn24": "F131 1.92, F100 1.99, F98 2.02, F99 2.06, F101 2.07, F130 2.25", "Zn43": "C146 2.04, F123 2.05, F120 2.06, F87 2.12, F97 2.26, F100 2.27", "F130": "B145 1.54, Zn22 2.24, Zn24 2.25", "B145": "F130 1.54, C154 1.57, C150 1.57, C146 2.03", "C146": "H147 1.08, H148 1.08, H149 1.08, B145 2.03, Zn43 2.04"}, "bader_charges_e": {"Zn22": 1.52, "Zn24": 1.52, "Zn43": 1.33, "F130": -0.84, "B145": 2.05, "C146": -0.54}, "gap_eV": {"r²SCAN+rVV10": 2.43, "HSE06-D3(BJ)": 3.44}, "dipole_e_Å": 0.19}, {"state": "the path's end", "is": "a minimum", "energy_eV": -0.23, "lengths_Å": {"C146–Zn43": 1.96, "B145–F130": 1.4, "B145–C146": 3.18, "F130–Zn22": 2.39, "F130–Zn24": 2.38}, "stiff_vibrations_per_cm": [1459, 1462, 3017, 3096, 3107], "bonded_neighbours_Å": {"Zn22": "F129 1.93, F97 1.96, F98 2.01, F95 2.03, F96 2.06", "Zn24": "F131 1.93, F100 1.96, F98 2.01, F101 2.03, F99 2.07", "Zn43": "C146 1.96, F123 2.14, F120 2.14, F87 2.18, F100 2.24, F97 2.25", "F130": "B145 1.40", "B145": "F130 1.40, C150 1.54, C154 1.54", "C146": "H149 1.09, H148 1.09, H147 1.09, Zn43 1.96"}, "bader_charges_e": {"Zn22": 1.52, "Zn24": 1.52, "Zn43": 1.23, "F130": -0.86, "B145": 2.2, "C146": -0.34}, "gap_eV": {"r²SCAN+rVV10": 2.12, "HSE06-D3(BJ)": 3.17}, "dipole_e_Å": 0.43}, {"state": "the surface after the step", "is": "a minimum", "lengths_Å": {"C146–Zn43": 1.96}, "stiff_vibrations_per_cm": [1455, 1456, 3010, 3091, 3101], "bonded_neighbours_Å": {"Zn22": "F129 1.91, F97 1.95, F95 1.99, F98 1.99, F96 2.06", "Zn24": "F131 1.91, F100 1.95, F101 1.99, F98 1.99, F99 2.06", "Zn43": "C146 1.96, F123 2.15, F120 2.15, F87 2.17, F100 2.27, F97 2.27", "C146": "H149 1.09, H147 1.09, H148 1.09, Zn43 1.96"}, "bader_charges_e": {"Zn22": 1.5, "Zn24": 1.5, "Zn43": 1.22, "C146": -0.35}, "gap_eV": {"r²SCAN+rVV10": 2.09, "HSE06-D3(BJ)": 3.14}, "band_edges_from_the_vacuum_eV": {"r²SCAN+rVV10": {"highest_filled": -6.62, "lowest_empty": -4.52}, "HSE06-D3(BJ)": {"highest_filled": -7.21, "lowest_empty": -4.07}}, "dipole_e_Å": 0.0}, {"state": "the leaving gas", "is": "a molecule of BC₂H₆F", "lengths_Å": {"B145–F130": 1.34}, "bonded_neighbours_Å": {"F130": "B145 1.34", "B145": "F130 1.34, C154 1.56, C150 1.56"}, "bader_charges_e": {"F130": -0.85, "B145": 2.21}, "homo_lumo_gap_eV": {"r²SCAN+rVV10": 6.97, "HSE06-D3(BJ)": 7.8}}]}, "structures": {"about": "Positions in Å of the reacting groups and the atoms that hold them, with the vacuum along +z. The minima and saddles are r²SCAN+rVV10's. The slab is periodic in its plane, so two bonded atoms may be printed a cell apart.", "the path's start": "Zn22 13.30 4.67 13.96; Zn24 13.30 7.81 13.96; Zn43 10.01 6.24 13.93; F87 9.84 6.24 11.91; F95 13.42 3.11 12.55; F96 15.38 4.70 14.14; F97 11.24 4.64 13.78; F98 13.43 6.24 12.57; F99 15.38 7.79 14.14; F100 11.24 7.85 13.78; F101 13.42 9.38 12.55; F120 8.77 4.65 14.07; F123 8.77 7.83 14.07; F129 13.22 3.12 15.11; F130 13.11 6.24 15.13; F131 13.22 9.37 15.11; B145 11.88 6.24 17.23; C146 10.47 6.25 16.50; H147 10.33 7.17 15.92; H148 10.32 5.33 15.91; H149 9.65 6.25 17.22; C150 12.46 4.87 17.73; H151 13.54 4.88 17.85; H152 12.05 4.70 18.74; H153 12.19 4.00 17.13; C154 12.48 7.59 17.74; H155 13.56 7.56 17.88; H156 12.22 8.47 17.14; H157 12.05 7.77 18.74", "the saddle": "Zn22 13.30 4.59 13.87; Zn24 13.30 7.89 13.86; Zn43 9.90 6.24 14.13; F87 9.85 6.24 12.01; F95 13.48 3.04 12.51; F96 15.34 4.71 14.13; F97 11.32 4.53 13.69; F98 13.42 6.24 12.69; F99 15.34 7.78 14.12; F100 11.32 7.95 13.67; F101 13.48 9.45 12.51; F120 8.73 4.56 13.98; F123 8.73 7.93 13.97; F129 13.26 3.10 15.08; F130 13.18 6.24 15.39; F131 13.26 9.38 15.07; B145 12.52 6.25 16.78; C146 10.64 6.27 16.04; H147 11.12 7.21 15.81; H148 11.09 5.31 15.84; H149 9.93 6.29 16.85; C150 12.76 4.89 17.54; H151 13.82 4.82 17.84; H152 12.18 4.88 18.46; H153 12.54 3.98 16.97; C154 12.78 7.60 17.54; H155 13.83 7.65 17.85; H156 12.57 8.51 16.98; H157 12.19 7.62 18.46", "the path's end": "Zn22 13.28 4.55 13.80; Zn24 13.28 7.94 13.80; Zn43 9.94 6.24 14.21; F87 9.90 6.24 12.03; F95 13.46 3.00 12.50; F96 15.32 4.71 14.12; F97 11.32 4.53 13.75; F98 13.40 6.24 12.72; F99 15.32 7.77 14.12; F100 11.32 7.95 13.76; F101 13.46 9.48 12.50; F120 8.69 4.54 13.87; F123 8.69 7.95 13.87; F129 13.29 3.10 15.08; F130 13.22 6.25 15.47; F131 13.29 9.38 15.08; B145 13.18 6.25 16.87; C146 10.08 6.23 16.17; H147 10.59 7.12 16.54; H148 10.61 5.34 16.53; H149 9.08 6.21 16.59; C150 13.23 4.88 17.57; H151 14.29 4.59 17.66; H152 12.84 4.91 18.58; H153 12.77 4.07 17.00; C154 13.25 7.64 17.55; H155 14.29 8.00 17.50; H156 12.67 8.41 17.03; H157 12.97 7.61 18.60"}, "run_times": ["search for a molecule's low forms with the learned potential OrbMol-v2, 2 runs (10 to 13 atoms): 18 to 21 s each on 8 vCPUs (AMD EPYC).", "search for the step's paths with the learned potential PET-MAD and D3(BJ) (157 atoms): 2,308 s on 16 vCPUs (Intel Xeon).", "r²SCAN+rVV10 relaxation, with the learned potential PET-MAD choosing the steps, 12 runs (144 to 157 atoms): 42 to 448 s each on 16 vCPUs (AMD EPYC, AMD EPYC 9755, Intel Xeon).", "r²SCAN+rVV10 single point, with a search for lower electronic states, 15 runs (144 to 157 atoms): 64 to 238 s each on 16 vCPUs (AMD EPYC, AMD EPYC 9755, Intel Xeon, Intel Xeon 6975P-C).", "r²SCAN+rVV10 relaxation of a molecule in the DFT code, with the learned potential PET-MAD choosing the steps, 3 runs (10 to 13 atoms): 72 to 96 s each on 8 vCPUs (AMD EPYC, Intel Xeon).", "r²SCAN+rVV10 single point of a molecule in the DFT code, with a search for lower electronic states, 5 runs (10 to 13 atoms): 42 to 61 s each on 8 vCPUs (AMD EPYC, AMD EPYC 9755, Intel Xeon).", "r²SCAN+rVV10 search for saddles and their ends in the DFT code, with the learned potential PET-MAD choosing the steps (157 atoms): 3,050 s on 16 vCPUs (Intel Xeon).", "rev-vdW-DF2 single point of a molecule in the DFT code, with a search for lower electronic states, 4 runs (10 to 13 atoms): 19 to 44 s each on 8 vCPUs (AMD EPYC).", "RPBE single point of a molecule in the DFT code, with a search for lower electronic states, 4 runs (10 to 13 atoms): 9 to 26 s each on 8 vCPUs (AMD EPYC).", "HSE06-D3(BJ) single point of a molecule in the DFT code, with a search for lower electronic states, 4 runs (10 to 13 atoms): 22 to 54 s each on 8 vCPUs (AMD EPYC).", "ωB97M-V single point of a molecule in the DFT code, with a search for lower electronic states, 2 runs (10 to 13 atoms): 58 to 81 s each on 8 vCPUs (AMD EPYC).", "rev-vdW-DF2 single point, with a search for lower electronic states, 3 runs (144 to 147 atoms): 43 to 67 s each on 16 vCPUs (AMD EPYC).", "RPBE single point, with a search for lower electronic states, 3 runs (144 to 147 atoms): 31 to 70 s each on 16 vCPUs (AMD EPYC).", "HSE06-D3(BJ) single point, with a search for lower electronic states, 3 runs (144 to 147 atoms): 15 to 18 s each on one H200.", "ωB97M-V single point, with a search for lower electronic states (144 atoms): 37 s on one H100.", "rev-vdW-DF2 single points on 4 structures in the DFT code, with a search for lower electronic states (157 atoms): 267 s on 16 vCPUs (AMD EPYC).", "RPBE single points on 4 structures in the DFT code, with a search for lower electronic states (157 atoms): 325 s on 16 vCPUs (Intel Xeon).", "HSE06-D3(BJ) single points on 4 structures in the DFT code, with a search for lower electronic states (157 atoms): 2,485 s on 16 vCPUs (AMD EPYC 9755).", "ωB97M-V single points on 4 structures in the DFT code, with a search for lower electronic states (157 atoms): 17,119 s on 16 vCPUs (Intel Xeon).", "r²SCAN+rVV10 force constants by finite differences in the DFT code, 5 runs (144 to 157 atoms): 385 to 1,210 s each on 16 vCPUs (AMD EPYC 9755, Intel Xeon).", "r²SCAN+rVV10 force constants by finite differences in the DFT code, 2 runs (10 to 13 atoms): 64 to 233 s each on 8 vCPUs (AMD EPYC 9755).", "search for bound states with the learned potential PET-MAD and D3(BJ) (157 atoms): 278 s on 16 vCPUs (Intel Xeon).", "ωB97M-V single point, with a search for lower electronic states, 2 runs (144 to 147 atoms): 44 to 51 s each on one H200.", "search for low forms with the learned potential PET-MAD and D3(BJ) (147 atoms): 1,971 s on 16 vCPUs (AMD EPYC).", "r²SCAN+rVV10 relaxation of a molecule in the DFT code, with the learned potential OrbMol-v2 choosing the steps, 2 runs (10 to 13 atoms): 19 to 30 s each on 16 vCPUs (AMD EPYC).", "a run of the DFT code that needed more memory, 2 runs (10 to 13 atoms): 47 to 98 s each on 8 vCPUs (AMD EPYC).", "ωB97M-V single point of a molecule in the DFT code, with a search for lower electronic states, 2 runs (10 to 13 atoms): 16 to 26 s each on one H200."]}